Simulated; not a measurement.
{"formula": "Sr2Pd6Bi", "space_group": "C2/m", "property": "plasma frequency and Fermi velocity", "method": {"name": "r²SCAN", "program": "The DFT code and BoltzTraP2 26.3.1", "known_error": "In our tests on 28 metals, its plasma frequencies missed the measured ones by 13% in the median and were mostly too high, most of all in the magnets Fe and FeSn, at 1.7 and 2.6 times the measured."}, "notes": ["BoltzTraP2 interpolated the bands from 2157 irreducible k-points. The sums over the Fermi surface are at 300 K, without spin–orbit coupling. The plasma frequency is Drude's, unscreened. All electrons are taken to have one mean free path λ, which isn't calculated. Correlations that make electrons heavier are left out."], "values": {"plasma_frequency_eV": 3.7, "rms_fermi_velocity_1e5_m_per_s": 4.65, "resistivity_times_mean_free_path_1e-16_ohm_m2": 18.0, "lowest_plasma_frequency_eV": 3.15, "highest_plasma_frequency_eV": 4.34, "resistivity_times_mean_free_path_along_best_axis_1e-16_ohm_m2": 13.6, "resistivity_times_mean_free_path_along_worst_axis_1e-16_ohm_m2": 24.3}, "structure": {"cell": {"a": 10.265, "b": 5.869, "c": 6.41, "beta": 104.44}, "sites": [["Sr", "4i", 0.3627, 0, 0.1783], ["Pd", "4i", 0.1186, 0, 0.6685], ["Pd", "8j", 0.1444, 0.2661, 0.3246], ["Bi", "2a", 0, 0, 0]], "relaxed_in": "r²SCAN", "starting_structure": "a calculated one from the Alexandria database"}, "ground_state": {"method": "r²SCAN", "program": "dft", "energy_above_hull_meV_per_atom": 45, "magnetic_order": "none"}, "notes_on_the_results": {"notes": ["The plasma frequency is 4.34 eV at 18° from the normal to the ab plane, 3.50 at 18° from a and 3.15 along b, with a root mean square of 3.70. On their own k-mesh, these sums have 0.50 states per eV and atom at the Fermi level.", "The resistivity times λ is 13.6 × 10⁻¹⁶ Ω m² at 17° from the normal to the ab plane, 19.4 at 17° from a and 24.3 along b, with a harmonic mean of 18.0."]}, "run_times": {"this_property": ["r²SCAN single point with band energies, 8 runs (9 atoms, 240 k-points): from 16 s (bands at 114 k-points) to 35 s (bands at 1,079 k-points) on 16 vCPUs (AMD EPYC), summing to 3.3 min.", "BoltzTraP2, band interpolation and Boltzmann transport, 4 runs (9 atoms): from 4 s (5 bands, 114 irreducible k-points) to 29 s (5 bands, 2,157 irreducible k-points) on 4 vCPUs (AMD EPYC), summing to 43 s.", "Together these used 55 vCPU-minutes."]}}